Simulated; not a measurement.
{"formula": "Rb3PuSb2Te6", "space_group": "C2/m", "property": "magnetic ground state among collinear orders", "method": {"name": "r²SCAN+rVV10", "program": "dft", "known_error": "On compounds of Ce, Yb and the actinides in our tests, it told rightly whether a magnet has a net moment or is an antiferromagnet in 29 of 41, and gave moments to 30 of 43 that have no magnetic order."}, "notes": ["The moments are spins alone, and a site's is that within a sphere whose radius is about 0.4 of its atom's shortest bond.", "A label such as Te2 counts that element's sites, in the structure's order.", "The values with spin–orbit coupling rest on a further run, with no atom moved and the spins started along c. All the others leave it out. A small change in an actinide's spin doesn't show that the coupling matters little.", "A partly filled 5f shell has several states in r²SCAN, and a calculation can end in one that is up to 0.1 eV per atom above the lowest, with another gap and another ranking of the magnetic orders.", "The moments on plutonium are the spins alone, without the orbital moment, which opposes the spin and is usually as large or larger. The real moments on plutonium, and their order, may be quite different, or they may vanish. With five 5f electrons plutonium's real moment is about 1 μB at most, and with six it is zero, so a larger spin here doesn't mean a larger real moment.", "With moments on an open 5f shell, the gap in r²SCAN+rVV10 was typically one to two thirds of HSE06's in our tests, both without spin–orbit coupling, which may narrow them.", "The nearest spins form triangles, whose three spins can't all be opposed. So a non-collinear order, which this search leaves out, may be lower."], "caution": "Some of these results are doubtful; see the notes after them.", "structure": {"cell": {"a": 7.857, "b": 13.613, "c": 8.827, "beta": 107.39}, "sites": [["Rb", "2a", 0, 0, 0], ["Rb", "4g", 0, 0.3344, 0], ["Pu", "2d", 0, 0.5, 0.5], ["Sb", "4h", 0, 0.1672, 0.5], ["Te", "4i", 0.2273, 0, 0.7017], ["Te", "8j", 0.2368, 0.3305, 0.7003]], "relaxed_in": "r²SCAN+rVV10", "starting_structure": "a calculated one from the Alexandria database"}, "values": {"magnetic_order": "antiferromagnetic", "kind_of_order_is_decided_in_this_method": false, "net_moment_μB_per_formula_unit": 0.0, "site_moments_μB": {"Pu": [4.98, -4.98], "Te2": [0.03, -0.03]}, "with_spin_orbit": {"sizes_of_spin_moments_μB": {"Pu": 4.8}}, "without_it_on_the_same_k_points": {"sizes_of_spin_moments_μB": {"Pu": 4.97}}}, "ground_state": {"method": "r²SCAN+rVV10", "program": "dft", "energy_above_hull_meV_per_atom": 3}, "notes_on_the_results": {"notes": ["By their coarse meshes of k-points, the list's energies can be several meV off.", "The magnetic order is undecided, since the lowest states are too close to rank with confidence. One of them has a net moment of 5.0 μB per formula unit, and the values are for another. Spins are opposed in 2/3 of the Pu–Pu pairs at 7.86 Å and in none at 8.83 Å. The spins form alternating (010) layers, 6.8 Å apart. With its spins parallel, the net moment is 5.00 μB per formula unit, which counts the spin outside the spheres too.", "This is the lowest state found from seven collinear starts. The list's distances and energies, per Pu, are from rougher runs with fewer k-points, on the structure relaxed from parallel spins. With the two compared states relaxed and with the full k-points, this state lies 0.8 meV per Pu below parallel spins. The order that is lowest in the list ends 0.1 meV per Pu above this one. The gap depends on the order: in r²SCAN+rVV10 and on the same k-points, another state, with a net moment of 5.0 μB per formula unit, has a gap that is 0.06 eV narrower. The list leaves out further states, from +9.7 up."]}}